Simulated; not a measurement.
{"formula": "YScRu", "space_group": "P-62m", "property": "optical response and colour of a metal", "method": {"name": "r²SCAN", "program": "dft", "known_error": "In our tests on 21 metals, its reflectance near 633 nm missed the measured one by 4 percentage points in the median, but by 19 to 28 in copper, TiN and AuAl₂, and in an earlier test by 38 in VN."}, "notes": ["The spectrum is that of independent particles, without local fields or spin–orbit coupling. The free electrons' damping isn't calculated, but taken as 0.1 eV. The transitions between bands are smeared by 0.1 eV, and their lifetimes, which would smooth peaks and dips, are left out.", "A reflectance is a flat surface's at normal incidence, and the colour is that of its mirror reflection in daylight. They and ε are means over polarisations. The film is free-standing and has that mean ε, and the sunlight is AM1.5G. The sphere is far smaller than the wavelength, and a value for a range is a mean over photon energy."], "caution": "Some of these results are doubtful; see the notes after them.", "structure": {"cell": {"a": 7.342, "c": 4.139}, "sites": [["Y", "3f", 0.4167, 0, 0], ["Sc", "3g", 0.7503, 0, 0.5], ["Ru", "1a", 0, 0, 0], ["Ru", "2d", "1/3", "2/3", 0.5]], "relaxed_in": "r²SCAN", "starting_structure": "a calculated one from the Alexandria database"}, "values": {"unscreened_plasma_energy_of_free_electrons_eV": null, "polarisation_of_plasmon_and_onset": "none, as they are those of the mean ε", "lowest_plasmon_eV": null, "interband_onset_eV": null, "reflectance_percent": {"450 nm": 58, "550 nm": 58, "633 nm": 55, "650 nm": 56}, "permittivity_at_633_nm": {"ε1": 4.4, "ε2": 25}, "interband_ε2": {"0.5 eV": 82, "0.75 eV": 52, "1 eV": 51, "1.25 eV": 29, "1.5 eV": 26, "2 eV": 26, "3 eV": 18, "5 eV": 5.6}, "colour_CIELAB": {"L*": 80, "a*": -1, "b*": -1, "C*": 1}, "sunlight_absorbed_by_an_opaque_piece_percent": 41, "daylight_through_a_10_nm_film_percent": 16, "width_of_hyperbolic_range_eV": 0.0, "absorption_of_a_small_sphere_in_water_um2_per_um3": {"400 to 700 nm": 11, "700 to 1350 nm": 4.3}, "mean_interband_ε2_from_800_to_2500_nm": 45}, "ground_state": {"method": "r²SCAN", "program": "dft", "energy_above_hull_meV_per_atom": 44, "magnetic_order": "none"}, "notes_on_the_results": {"notes": ["In this method it is a semimetal, whose few free carriers depend on how the Fermi level is smeared. Their plasma energy comes out about 1.4 eV (1.4 across c and 1.3 along c), which is too rough to count as a value, and the plasmon gets none either.", "The mean ε₂ of the transitions between bands is already over 1 at 0.3 eV, the lowest energy that is looked at, so no onset is given.", "The absorption of a small sphere of it in water has no strong, clear peak between 0.5 and 5 eV, but rises to 94 μm² per μm³ by 5 eV. The sphere's plasmon needs ε₁ near −3.5 and a small ε₂.", "From 2.24 eV to 2.78 eV, ε₁ is negative for one polarisation and positive for another, and that is the widest of several such stretches. But to count as hyperbolic it has to be larger in size than ε₂ in both, and no such range is 0.05 eV wide. Within that stretch it comes nearest at 2.39 eV, where ε is −3.1 + 26i across c and 2.6 + 22i along c."]}, "run_times": {"this_property": ["r²SCAN single point with independent-particle optics (9 atoms, 396 k-points, 159 bands, k·p interpolation between the k-points): 99 s on 4 vCPUs (AMD EPYC)."]}}